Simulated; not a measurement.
{"film": "amorphous In–Ga–Zn oxide (In:Ga:Zn = 2:1:3)", "defect": "one N in place of an O", "series": "N atoms in place of O in amorphous In–Ga–Zn oxide (In:Ga:Zn = 2:1:3), from site to site", "method": "Plane-wave PAW DFT in our DFT code, at the one k-point (¼, ¼, ¼) and at the film's own fixed lattice. r²SCAN found the structures, with the middle of a smooth cutoff at 330 eV in the searches and then at 540 eV. HSE06, DD-PBE0 and HISS are single points at those structures, at 510 eV. DD-PBE0 has 1/ε∞ = 0.26 of exact exchange, by the film's calculated ε∞, and HISS is a double range-separated hybrid. An even number of electrons was relaxed without spin, and then tested for a lower magnetic state in r²SCAN, but not in the hybrids. \"HSE06, relaxed\" is no single point, but has each structure converged again in HSE06. At each charge DFT relaxed starting structures about the site. Where a first round of those gave a form of the wanted sort, with an even number of electrons, a learned potential proposed more. The lowest form of that sort was taken, which needn't be the lowest in the cell. Where hops were searched, it then settled, step by step, into any lower minimum that it reaches with its charge kept, either over less than 0.2 eV or, if that minimum is no hop away, by a way no higher than its lowest hop. The film wasn't annealed about it. At −1 it's the ion N³⁻ at the chosen O's site, or within 2.5 Å of it. At 0 that N has one hole, and at +1 it's bonded to a neighbouring O, wherever the two then lie. A lone N with two holes, or one that is bonded to several O, wasn't searched. A single hole counts as trapped if two atoms have at least 0.45 of its spin in r²SCAN, by Hirshfeld's moments. r²SCAN tends to spread a hole, and to distort the film too little about it. It may find none where a hybrid would, and the hybrids' single points may bind one too weakly. That, or a missed form, would make the correlation energy U too low. A formation energy has the Fermi level at the same method's conduction edge, counts N from ½N₂ and O from ½O₂ at rest, and has Kumagai and Oba's correction for a charge's images. A level (q/q′) is the Fermi level at which those charges' lowest forms tie. Unless they say otherwise, levels are counted from the same method's conduction edge in the perfect cell, with its atoms at rest, so a positive one is in the band. The valence edge is that cell's highest filled level, and a level under it means that the holes would rather be in the band. Two charges' forms may lie at different places, and what is calculated from both then includes the energy of that move. The edges are from a 2×2×2 mesh through Γ. Electrons that spread over more than a quarter of the atoms are the band's, and give no value. Atoms' charges and spins, lengths and harmonic wavenumbers are r²SCAN's, the last with all but the defect's own atoms held. A free energy adds the ideal gases, those atoms' modes and an O₂'s spin states, less the chosen O's three modes for each O of the film that those atoms include or replace, and no other change in the film's vibrations or edges. To see whether the glass itself had relaxed, each of r²SCAN's forms was undone and relaxed, which can miss a gain. A form one hop away wasn't, and may include one. It's the end of a hop that was recorded, and others may end lower. In, Ga and Zn count as bonded to O, F or N within 2.65, 2.35 and 2.5 Å, and to Cl within 0.35 more. Two anions are bonded within 2.1 Å, or 2.3 with Cl. A metal's count of O leaves out an added O₂. Its bond to O is broken or made if it passes that length by 0.15 Å on both sides. Coordinates are in Å from the middle of the defect's anions, or from the O that has most of a lone hole, as are a form's distances to the chosen site and to other forms. The film's change leaves out any atom that is added or taken out, with its bonds.", "film's_making": "The film is modelled by 7 cubic, periodic and stoichiometric cells of 162 atoms, with no surface and no hydrogen of their own. A learned potential cooled each from a melt, at 10 K/ps from 1,900 to 700 K, at no pressure. 3 more of this film's cells were dropped for beginning to crystallise. r²SCAN relaxed the cells to zero pressure, though a cube keeps a shear stress of about 1 GPa, and aged them: it put a vacancy (neutral, and +2) or a proton at each O, or a hydride beside each metal atom, relaxed, undid that and relaxed again, and kept any form that was over 0.04 eV lower with no O–O or metal–metal bond. A wider search can still find lower ones. A sputtered or ALD film isn't made so, and its structure may differ.", "known_errors": "At 30 sites of ten such defects in three compositions, r²SCAN's search was repeated with up to twice the starts and other random shakes. Of their 55 forms, 51 kept their energy within 0.05 eV. The other four differed by 0.3 to 0.5 eV (20 to 35% of r²SCAN's mean gap), two each way, so a search can miss a lower form. In cells four times as large, relaxed again in r²SCAN at the lower cutoff and with no new search, 55 formation energies moved by 0.13 eV, and 39 levels by 0.12 (root mean squares; both about 9% of that gap). Those of charged added O, of two holes and of two trapped electrons moved by up to 0.5. At the same structures, 16 r²SCAN levels differed in VASP by 0.04 eV, and 47 formation energies by 0.08 (root mean squares; 3 and 6% of that gap). From each method's conduction edge, 27 two-electron levels of added O, and of N, F or Cl in an O's place, lay on average 0.60 eV higher in r²SCAN than in the RPA with G₀W₀'s edge, and 0.42 higher in HSE06 (20 and 14% of G₀W₀'s gap). DD-PBE0's and HISS's differed from the RPA's by 2 and 4% of it (root mean squares).", "lab_check": "No energy or level of this defect in an amorphous film was compared with a measurement, so those and their trends with composition are unchecked. In crystals, the enthalpies of making Zn₃N₂, GaN and InN from their metals' oxides and N₂, with O₂ given off, were compared with measured ones, at 298 K and with r²SCAN's harmonic modes. HSE06's were 8% too low (0.39 eV for each N; a root mean square), which misses our bar of 0.2 eV, DD-PBE0's 8%, r²SCAN's 6% and HISS's 3%. HSE06's changes between metals were off by 22% of the measured changes, within our bar of 50%. In crystalline ZnO, the (0/−1) level's depth under the conduction edge was compared with a measured optical threshold. HSE06's was 45% too shallow (0.95 eV), which misses our bar of 0.3 eV, r²SCAN's 72%, DD-PBE0's 30% and HISS's 27%, though a threshold can overstate a level's depth. There HSE06 puts most of the neutral form's hole on N, as is observed. The level's change between oxides is unchecked. HSE06's gap of amorphous InGaZnO₄ is 21% under measured ones, and DD-PBE0's and HISS's are 8 to 9% over.", "cell": {"atoms": "In24 Ga12 Zn36 O90", "side_Å": 12.71, "film's_density_g/cm³": 6.06}, "site": "cell 5, site 154 (In3Zn), an O that was chosen at random, apart from its cell's others", "that_O_in_the_perfect_film": {"its_metals_(and_how_many_O_each_has)": "In at 2.10 Å (6 O), In at 2.10 Å (6 O), Zn at 2.17 Å (5 O), In at 2.26 Å (6 O)", "Bader_charge_e": -1.29, "electron's_potential_energy_over_the_mean_at_O_eV": 0.32, "atoms_within_3.5_Å_of_it_xyz": "O 0.00 0.00 0.00; In 1.70 -0.29 1.20; In -1.84 -0.79 -0.65; Zn -0.89 1.61 1.16; In 0.98 0.41 -1.99; O -2.09 1.50 -0.53; O 1.09 1.81 1.75; O 2.63 0.63 -0.53; O -0.77 -0.63 -2.63; O -0.91 -2.85 -0.34; O 0.58 -1.70 2.45; Zn -1.07 -2.54 1.59; Zn 0.98 -2.93 -0.88; O 2.46 -2.16 0.31; O 0.11 2.38 -2.40; O -2.26 0.91 2.43"}, "cell's_gap_eV": {"r²SCAN": 1.19, "HSE06": 2.26, "DD-PBE0": 3.05, "HISS": 3.2, "HSE06, relaxed": 2.31}, "calculated_static_permittivity_in_the_correction": 14.4, "charges": [{"charge": "+1", "starting_structures": "33", "it_is": "N bonded to an O", "bonds": ["O–N at 1.523 Å"], "its_anions": [{"atom": "O", "its_metals_(and_how_many_O_each_has)": "Zn at 1.96 Å (4 O), Ga at 2.08 Å (5 O)", "Bader_charge_e": -0.89}, {"atom": "N", "its_metals_(and_how_many_O_each_has)": "In at 2.10 Å (4 O), In at 2.23 Å (5 O), In at 2.29 Å (5 O)", "Bader_charge_e": -0.88}], "from_the_chosen_site_Å": 0.98, "film's_change": {"furthest_move": "O by 1.09 Å", "move_over_0.5_Å": "3 O and 2 Zn", "bonds_broken": "3 Zn–O", "bonds_made": "1 In–O and 1 Zn–O"}, "atoms_within_3.5_Å_xyz": "O -0.43 0.63 0.00; N 0.43 -0.63 0.00; Zn -0.27 1.11 1.89; In -1.10 -1.95 -0.53; In 1.66 -0.40 -1.85; Ga -0.93 1.72 -1.71; In 2.22 -1.02 1.38; O 0.85 1.62 -2.22; O 1.71 1.07 2.07; O -0.10 -1.43 -2.61; O 3.27 -0.11 -0.28; O -1.70 2.85 -0.36; O -1.77 0.36 2.85", "its_own_atoms'_wavenumbers_cm⁻¹": [775, 617, 508, 431, 277, 217], "highest_filled_Kohn–Sham_level,_where_it's_over_the_valence_edge_and_lies_at_the_defect,_from_the_conduction_edge_eV": {"r²SCAN": -0.95, "HSE06": -1.9, "DD-PBE0": -2.68, "HISS": -2.73, "HSE06, relaxed": -1.86}, "formation_energy_eV": {"r²SCAN": 5.22, "HSE06": 5.29, "DD-PBE0": 5.66, "HISS": 5.86, "HSE06, relaxed": 5.32}, "of_which_the_images'_correction_in_r²SCAN_eV": 0.09, "to_add_for_a_free_energy_eV": {"against": "1 bar of N₂ and 0.2 bar of O₂"}}, {"charge": "0", "starting_structures": "8, of which 1 shared their charge with a band, or had no bond to hold it", "its_anions": [{"atom": "N", "its_metals_(and_how_many_O_each_has)": "In at 2.12 Å (4 O), In at 2.19 Å (5 O), In at 2.21 Å (5 O)", "Bader_charge_e": -1.12, "spin": 0.78}], "atoms_with_at_least_0.1_of_the_hole's_spin": [{"atom": "N", "its_metals_(and_how_many_O_each_has)": "In at 2.12 Å (4 O), In at 2.19 Å (5 O), In at 2.21 Å (5 O)", "Bader_charge_e": -1.12, "spin": 0.78, "is_the_defect's_own_atom": true}], "from_the_chosen_site_Å": 0.36, "film's_change": {"furthest_move": "O by 0.92 Å", "move_over_0.5_Å": "2 O and 1 Zn", "bonds_broken": "1 In–O and 1 Zn–O", "bonds_made": "1 In–O and 1 Zn–O"}, "atoms_within_3.5_Å_xyz": "N 0.00 0.00 0.00; In -2.07 -0.47 -0.03; In 1.70 -0.13 1.37; In 1.00 0.68 -1.85; O -2.00 1.78 -0.13; Zn -0.95 2.03 1.57; O -0.96 -2.62 0.00; O 2.65 0.92 -0.29; Zn 0.95 -2.65 -0.60; O 1.00 2.03 1.94; O 2.34 -2.06 0.69; Zn -1.00 -2.35 1.93; O 0.58 -1.44 2.81; O -0.39 -0.11 -3.18; O 1.63 -1.84 -2.24; O 0.15 2.69 -2.07", "formation_energy_eV": {"r²SCAN": 4.75, "HSE06": 4.79, "DD-PBE0": 4.8, "HISS": 4.88, "HSE06, relaxed": 4.79}}, {"charge": "−1", "starting_structures": "25", "it_is": "a nitride ion", "its_anions": [{"atom": "N", "its_metals_(and_how_many_O_each_has)": "Zn at 2.01 Å (4 O), In at 2.07 Å (5 O), In at 2.11 Å (5 O), In at 2.19 Å (4 O)", "Bader_charge_e": -1.5}], "from_the_chosen_site_Å": 0.11, "film's_change": {"furthest_move": "O by 0.36 Å", "bonds_made": "1 In–O and 1 Zn–O"}, "atoms_within_3.5_Å_xyz": "N 0.00 0.00 0.00; Zn -0.82 1.51 1.05; In -1.74 -0.92 -0.66; In 1.70 -0.37 1.19; In 0.98 0.37 -1.93; O -2.10 1.62 -0.65; O 1.26 1.75 1.80; O 2.73 0.54 -0.53; O -0.68 -0.75 -2.78; O -0.85 -2.99 -0.32; O 0.66 -1.83 2.53; Zn -0.99 -2.61 1.62; Zn 1.05 -3.06 -0.87; O -2.22 0.86 2.39; O 0.13 2.30 -2.51; O 2.53 -2.27 0.32", "its_own_atoms'_wavenumbers_cm⁻¹": [710, 495, 426], "highest_filled_Kohn–Sham_level,_where_it's_over_the_valence_edge_and_lies_at_the_defect,_from_the_conduction_edge_eV": {"r²SCAN": -0.41, "HSE06": -1.31, "DD-PBE0": -2.08, "HISS": -2.05, "HSE06, relaxed": -1.4}, "formation_energy_eV": {"r²SCAN": 4.55, "HSE06": 4.31, "DD-PBE0": 3.99, "HISS": 4.15, "HSE06, relaxed": 4.27}, "of_which_the_images'_correction_in_r²SCAN_eV": 0.11, "to_add_for_a_free_energy_eV": {"against": "1 bar of N₂ and 0.2 bar of O₂", "100 °C": -0.04}}], "between_the_charges'_forms_in_r²SCAN_Å": {"+1 and 0": 1.1, "+1 and −1": 0.9, "0 and −1": 0.4}, "levels_from_the_conduction_edge_eV": {"(+1/−1)": {"r²SCAN": -0.34, "HSE06": -0.49, "DD-PBE0": -0.84, "HISS": -0.85, "HSE06, relaxed": -0.53}, "(+1/0)": {"r²SCAN": -0.47, "HSE06": -0.5, "DD-PBE0": -0.86, "HISS": -0.98, "HSE06, relaxed": -0.54}, "(0/−1)": {"r²SCAN": -0.21, "HSE06": -0.48, "DD-PBE0": -0.81, "HISS": -0.72, "HSE06, relaxed": -0.52}}, "those_levels_over_the_valence_edge_eV": {"(+1/−1)": {"r²SCAN": 0.85, "HSE06": 1.76, "DD-PBE0": 2.21, "HISS": 2.34, "HSE06, relaxed": 1.79}, "(+1/0)": {"r²SCAN": 0.72, "HSE06": 1.75, "DD-PBE0": 2.19, "HISS": 2.21, "HSE06, relaxed": 1.78}, "(0/−1)": {"r²SCAN": 0.99, "HSE06": 1.78, "DD-PBE0": 2.24, "HISS": 2.47, "HSE06, relaxed": 1.8}}, "correlation_energy_U,_the_second_electron's_level_less_the_first's_eV": {"r²SCAN": 0.27, "HSE06": 0.02, "DD-PBE0": 0.05, "HISS": 0.26, "HSE06, relaxed": 0.02}, "stablest_of_these_charges_at_the_conduction_edge,_before_any_hop": {"r²SCAN": "−1", "HSE06": "−1", "DD-PBE0": "−1", "HISS": "−1", "HSE06, relaxed": "−1"}, "those_methods_agree_on_it": true, "formation_energy_of_this_site's_bare_vacancy,_before_any_settling_elsewhere,_by_charge_eV": {"+2": {"r²SCAN": 2.6, "HSE06": 2.76, "DD-PBE0": 3.47, "HISS": 3.79, "HSE06, relaxed": 2.83}, "0": {"r²SCAN": 3.82, "HSE06": 3.63, "DD-PBE0": 3.68, "HISS": 4.15, "HSE06, relaxed": 3.61}}, "energy_of_filling_it_from_½N₂,_with_electrons_at_the_conduction_edge_eV": {"from charge 0 to −1": {"r²SCAN": 0.73, "HSE06": 0.68, "DD-PBE0": 0.31, "HISS": 0.0, "HSE06, relaxed": 0.65}, "from charge +2 to −1": {"r²SCAN": 1.94, "HSE06": 1.55, "DD-PBE0": 0.51, "HISS": 0.36, "HSE06, relaxed": 1.43}}, "note_on_the_runs": "A run of rough relaxations has up to four, with the time of all and the steps of the longest.", "run_times": ["rough r²SCAN relaxations of a search, in our DFT code, 33 runs (162 atoms): 143 to 3,422 s each on 4 vCPUs (AMD EPYC, Intel Xeon).", "relaxations with a learned potential, and not DFT, 2 runs (162 atoms): 6 s each on one shared H100.", "r²SCAN relaxation and single point, in our DFT code, 6 runs (162 atoms): 152 to 1,463 s each on 8 vCPUs (AMD EPYC, Intel Xeon).", "single points in HSE06, DD-PBE0, HISS, with the search for lower states, in our DFT code, 3 runs (162 atoms): 42 to 103 s each on one H100.", "HSE06 relaxation and single point, in our DFT code, 3 runs (162 atoms): 24 to 42 s each on one H100.", "r²SCAN force constants by finite differences, in our DFT code, 3 runs (162 atoms): 195 to 768 s each on 8 vCPUs (AMD EPYC, Intel Xeon).", "the molecule N₂ in each method, with its modes, in our DFT code (2 atoms): 130 s on 8 vCPUs (AMD EPYC).", "the molecule O₂ in each method, in our DFT code (2 atoms): 46 s on one H200.", "rough r²SCAN relaxations of a search, in our DFT code (162 atoms): 36 s on 8 vCPUs (AMD EPYC).", "single points in HSE06, DD-PBE0, HISS, with the search for lower states, in our DFT code (162 atoms): 1,589 s on 16 vCPUs (Intel Xeon).", "HSE06 relaxation and single point, in our DFT code (162 atoms): 527 s on 16 vCPUs (Intel Xeon).", "single points in r²SCAN, HSE06, DD-PBE0, HISS, with the search for lower states, in our DFT code (162 atoms): 7,338 s on 32 vCPUs (Intel Xeon).", "single points in HSE06, with the search for lower states, in our DFT code (162 atoms): 39 s on one H100."]}